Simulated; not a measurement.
{"formula": "TaRh4Pt7", "space_group": "P-1", "property": "plasma frequency and Fermi velocity", "method": {"name": "r²SCAN", "program": "The DFT code and BoltzTraP2 26.3.1", "known_error": "In our tests on 28 metals, its plasma frequencies missed the measured ones by 13% in the median and were mostly too high, most of all in the magnets Fe and FeSn, at 1.7 and 2.6 times the measured."}, "notes": ["BoltzTraP2 interpolated the bands from 13985 irreducible k-points. The sums over the Fermi surface are at 300 K, without spin–orbit coupling. The plasma frequency is Drude's, unscreened. All electrons are taken to have one mean free path λ, which isn't calculated. Correlations that make electrons heavier are left out."], "structure": {"cell": {"a": 4.794, "b": 5.518, "c": 7.298, "alpha": 100.87, "beta": 109.09, "gamma": 90.09}, "sites": [["Ta", "1a", 0, 0, 0], ["Rh", "2i", 0.167, 0.4137, 0.662], ["Rh", "2i", 0.3347, 0.8321, 0.3288], ["Pt", "1c", 0, 0.5, 0], ["Pt", "2i", 0.1621, 0.9184, 0.6656], ["Pt", "2i", 0.3258, 0.3321, 0.3282], ["Pt", "2i", 0.4991, 0.7507, 0.0002]], "relaxed_in": "r²SCAN", "starting_structure": "a calculated one from the Alexandria database"}, "values": {"plasma_frequency_eV": 4.51, "rms_fermi_velocity_1e5_m_per_s": 3.1, "resistivity_times_mean_free_path_1e-16_ohm_m2": 8.32, "lowest_plasma_frequency_eV": 3.78, "highest_plasma_frequency_eV": 5.35, "resistivity_times_mean_free_path_along_best_axis_1e-16_ohm_m2": 6.33, "resistivity_times_mean_free_path_along_worst_axis_1e-16_ohm_m2": 10.8}, "ground_state": {"method": "r²SCAN", "program": "dft", "energy_above_hull_meV_per_atom": 55, "magnetic_order": "none"}, "notes_on_the_results": {"notes": ["The plasma frequency is 5.35 eV at 13° from the normal to the ac plane, 4.26 at 19° from the normal to the ab plane and 3.78 at 20° from a, with a root mean square of 4.51. On their own k-mesh, these sums have 1.21 states per eV and atom at the Fermi level.", "The resistivity times λ is 6.33 × 10⁻¹⁶ Ω m² at 15° from the normal to the ac plane, 9.13 at 3° from [101] and 10.8 at 22° from [1−1−1], with a harmonic mean of 8.32."]}, "run_times": {"this_property": ["r²SCAN single point with band energies, 32 runs (12 atoms, 280 k-points): from 21 s (bands at 320 k-points) to 83 s (bands at 797 k-points) on 16 vCPUs, summing to 17 min.", "BoltzTraP2, band interpolation and Boltzmann transport, 3 runs (12 atoms): from 4 s (12 bands, 242 irreducible k-points) to 13 s (12 bands, 1,730 irreducible k-points) on 4 vCPUs (Intel Xeon), summing to 21 s.", "BoltzTraP2, band interpolation and Boltzmann transport, 2 runs (12 atoms, 13 bands): 44 s (4,786 irreducible k-points) and 10 min (13,985 irreducible k-points) on 32 vCPUs.", "Together these used 10 vCPU-hours."]}}